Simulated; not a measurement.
{"formula": "RbAgPuSeS2", "space_group": "P2_1/m", "property": "band gap", "method": {"name": "HSE06, without phonons or spin–orbit coupling", "program": "dft", "known_error": "We have no test on such magnets, and in our tests on four magnetic dioxides of actinides HSE06 missed the measured gap by 0.3 eV on average."}, "notes": ["The least direct gap is taken within one spin.", "HSE06's band edges were sought on its k-mesh, at points where the ground state's bands lie at or near their edges, and where its own levels pointed to a narrower gap. So a place that symmetry doesn't fix is usually taken from those bands, and is only rough.", "HSE06 with spin–orbit coupling isn't set up here for magnets.", "Spin–orbit coupling, which is left out, splits a partly filled f shell, and may change this gap markedly.", "Coordinates of k are in the reciprocal axes of the conventional cell.", "The remaining notes are on the crystal's structure and ground state.", "A partly filled 5f shell has several states in r²SCAN, and a calculation can end in one that is up to 0.1 eV per atom above the lowest, with another gap and another ranking of the magnetic orders.", "r²SCAN puts the filled 5f levels of plutonium too high and the empty ones too low, which can close a gap, and then makes its magnetic order unreliable.", "r²SCAN+rVV10 can give a metal moments that are too large, or that the real one lacks, and can choose the wrong order."], "caution": "The crystal's structure or ground state is in some doubt; see the notes after the results.", "structure": {"cell": {"a": 8.591, "b": 4.132, "c": 9.699, "beta": 107.7}, "sites": [["Rb", "2e", 0.2126, 0.25, 0.2458], ["Ag", "2e", 0.0763, 0.25, 0.5972], ["Pu", "2e", 0.6773, 0.25, 0.1506], ["Se", "2e", 0.7478, 0.25, 0.4518], ["S", "2e", 0.1252, 0.25, 0.8678], ["S", "2e", 0.5371, 0.25, 0.859]], "relaxed_in": "r²SCAN+rVV10", "starting_structure": "a calculated one from the Open Quantum Materials Database"}, "values": {"band_gap_eV": 0.46, "gap_type": "indirect", "valence_top_at": "Γ", "conduction_bottom_at": "near k = (0.43, 0.33, −0.43)", "least_direct_gap_eV": 0.58, "least_direct_gap_at": "Γ", "band_gap_with_spin_orbit_eV": null}, "ground_state": {"method": "r²SCAN+rVV10", "program": "dft", "energy_above_hull_meV_per_atom": 18, "band_gap_eV": 0.0, "band_gap_with_spin_orbit_eV": 0.0, "magnetic_order": "ferromagnetic", "kind_of_order_is_decided_in_this_method": false}, "notes_on_the_results": {"notes": ["Both edges belong to the majority spin.", "The remaining notes are on the crystal's structure and ground state.", "The ground state's moments on plutonium are the spins alone, without the orbital moments that spin–orbit coupling brings. The real moments on plutonium, and their order, may be quite different, or they may vanish.", "The magnetic order is undecided, since the lowest states are too close to rank with confidence.", "Spin–orbit coupling takes the ground state's density of states at the Fermi level from 0.33 to 0.20 per eV per atom."]}, "run_times": {"this_property": ["HSE06 single point with band energies, 2 runs (12 atoms, 48 k-points, spin-polarised): 22 min (bands at 5 k-points) and 29 min (bands at 6 k-points) on 16 vCPUs (Intel Xeon).", "HSE06 single point with band energies (12 atoms, 48 k-points, bands at 6 k-points, spin-polarised): 13 min on 32 vCPUs (Intel Xeon).", "PBEsol+U single point, 2 runs (12 atoms, 12 k-points, spin-polarised): 22 s to 2.6 min each on 4 vCPUs (Intel Xeon).", "PBEsol+U search for the lowest filling of the orbitals (12 atoms, 12 k-points, spin-polarised, light settings): 4.5 min on 4 vCPUs (Intel Xeon).", "Together these used 21 vCPU-hours."]}}